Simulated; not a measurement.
{"formula": "BaMgMo2O8", "space_group": "P-3m1", "property": "refractive index and optical absorption", "method": {"name": "r²SCAN by independent particles, moved to HSE06's gap, without excitons, local fields, phonons or spin–orbit coupling", "program": "dft", "known_error": "In our tests on 54 crystals with direct gaps over 1.2 eV, it missed the refractive index measured below the gap by 3% on average, while Abbe numbers were about a quarter too high, and absorption near the edge was often only half the measured."}, "notes": ["The onsets share the error of HSE06's gap. In our tests on 35 oxides of early transition metals to which it gave over 4 eV, HSE06's gap was always wider than the measured one, mostly an edge of absorption, by 1.0 eV on average.", "The remaining notes are on the crystal's structure and ground state.", "In a wide-gap oxide of Ti, V, Nb, Ta, Mo or W, the gap in r²SCAN is typically 0 to 15% below the measured edge of absorption, by our tests."], "structure": {"cell": {"a": 5.715, "c": 7.141}, "sites": [["Ba", "1a", 0, 0, 0], ["Mg", "1b", 0, 0, 0.5], ["Mo", "2d", "1/3", "2/3", 0.247], ["O", "2d", "1/3", "2/3", 0.0018], ["O", "6i", 0.1626, 0.8374, 0.3199]], "relaxed_in": "r²SCAN", "starting_structure": "a calculated one from the Alexandria database"}, "values": {"refractive_index_at_long_wavelengths": 1.85, "electronic_permittivity": 3.42, "refractive_index_at_589_nm": 1.89, "refractive_index_at_589_nm_by_polarisation": {"across c": 1.89, "along c": 1.88}, "birefringence_at_long_wavelengths": 0.001, "birefringence_at_589_nm": 0.003, "abbe_number": 33, "onset_of_direct_absorption_at_1_per_μm_eV": 5.89, "onset_above_band_gap_eV": 0.19, "onset_of_direct_absorption_at_10_per_μm_eV": 5.94, "direct_absorption_at_589_nm_per_μm": 0, "efficiency_of_an_ideal_solar_cell_0.5_μm_thick_by_direct_absorption_percent": 0.0}, "ground_state": {"method": "r²SCAN", "program": "dft", "energy_above_hull_meV_per_atom": 19, "magnetic_order": "none"}, "notes_on_the_results": {"notes": ["Every transition is moved up by 1.10 eV, which makes the least direct gap 5.77 eV, as in HSE06. The band gap in HSE06 is 5.71 eV, and without phonons nothing is absorbed between the two.", "The transition across r²SCAN's least direct gap, at Γ, is forbidden or nearly so: its Kane energy 2|p|²/m is under 0.01 eV. The first transition at that point whose mean Kane energy is 1 eV or more lies 0.20 eV higher.", "Some polarisation reaches 1 per μm at 5.89 eV, and at 6.03 eV all of them do, a spread of 0.14 eV. By axis, it is first reached at 5.89 eV across c and 6.03 eV along c.", "Up to 13 eV, the mean ε₂, smoothed, has 5 peaks, of which the lowest in energy and the most prominent are 6.1 at 6.6 eV, 5.2 at 8.5 eV, 5.6 at 9.5 eV and 4.7 at 10.1 eV."]}, "run_times": {"this_property": ["HSE06 single point with band energies (12 atoms, 36 k-points, bands at 4 k-points): 16 s on 16 vCPUs (AMD EPYC).", "r²SCAN single point with independent-particle optics, 2 runs (12 atoms, 100 k-points): 11 s (1 k-point for the optics, 41 empty bands) and 5.7 min (57 empty bands) on 4 vCPUs (AMD EPYC).", "Together these used 28 vCPU-minutes."]}}